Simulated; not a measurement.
{"formula": "La8P3NTe4", "space_group": "R-3m", "property": "Bader charges", "method": {"name": "r²SCAN+rVV10, with Bader's analysis of the density", "program": "our DFT code", "known_error": "In our tests on over 100 crystals, our DFT code's and VASP's mean charges of an element differed by 0.01 e in the median, and by about 0.3 e at most, in perchlorates, where our DFT code's match a calculation with all the electrons."}, "notes": ["A Bader charge is not an oxidation state: in a salt it's usually smaller, and in an alloy it also counts how the atoms share the space.", "Our own script averages the atoms' charges, and gives any maximum of the density on a bond between two like atoms of a non-metal or metalloid to those atoms.", "Electrons between the atoms, as in an electride, count as an atom's unless the density has a maximum there.", "The values leave out spin–orbit coupling."], "structure": {"cell": {"a": 8.542, "c": 22.171}, "sites": [["La", "6c", 0, 0, 0.2392], ["La", "18h", 0.1574, 0.8426, 0.5686], ["P", "9d", 0.5, 0, 0.5], ["N", "3b", 0, 0, 0.5], ["Te", "3a", 0, 0, 0], ["Te", "9e", 0.5, 0, 0]], "relaxed_in": "r²SCAN+rVV10", "starting_structure": "a calculated one from the Alexandria database"}, "values": {"mean_charges_e": {"La": 1.59, "P": -1.87, "N": -1.88, "Te": -1.31}, "mean_basin_volumes_Å3": {"La": 23.3, "P": 32.0, "N": 20.8, "Te": 41.0}}, "ground_state": {"method": "r²SCAN+rVV10", "program": "our DFT code", "energy_above_hull_meV_per_atom": 62, "magnetic_order": "none"}, "run_times": {"this_property": ["Our DFT code, r²SCAN+rVV10 single point with Bader charges (16 atoms, 448 k-points): 33 s on 16 vCPUs (AMD EPYC)."]}}